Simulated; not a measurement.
{"formula": "Ni6BAs2", "space_group": "P-62m", "property": "plasma frequency and Fermi velocity", "method": {"name": "r²SCAN", "program": "The DFT code and BoltzTraP2 26.3.1", "known_error": "In our tests on 28 metals, its plasma frequencies missed the measured ones by 13% in the median and were mostly too high, most of all in the magnets Fe and FeSn, at 1.7 and 2.6 times the measured."}, "notes": ["BoltzTraP2 interpolated the bands from 176 irreducible k-points. The sums over the Fermi surface are at 300 K, without spin–orbit coupling. The plasma frequency is Drude's, unscreened. All electrons are taken to have one mean free path λ, which isn't calculated. Correlations that make electrons heavier are left out."], "values": {"plasma_frequency_eV": 3.67, "rms_fermi_velocity_1e5_m_per_s": 4.71, "resistivity_times_mean_free_path_1e-16_ohm_m2": 18.2, "lowest_plasma_frequency_eV": 2.89, "highest_plasma_frequency_eV": 4.0, "resistivity_times_mean_free_path_along_best_axis_1e-16_ohm_m2": 15.0, "resistivity_times_mean_free_path_along_worst_axis_1e-16_ohm_m2": 31.7}, "structure": {"cell": {"a": 5.975, "c": 3.155}, "sites": [["Ni", "3f", 0.3776, 0, 0], ["Ni", "3g", 0.7598, 0, 0.5], ["B", "1a", 0, 0, 0], ["As", "2d", "1/3", "2/3", 0.5]], "relaxed_in": "r²SCAN", "starting_structure": "a calculated one from the Open Quantum Materials Database"}, "ground_state": {"method": "r²SCAN", "program": "dft", "energy_above_hull_meV_per_atom": 0, "magnetic_order": "none"}, "notes_on_the_results": {"notes": ["The plasma frequency is 4.00 eV in the ab plane and 2.89 along c, with a root mean square of 3.67. On their own k-mesh, these sums have 0.25 states per eV and atom at the Fermi level.", "The resistivity times λ is 15.0 × 10⁻¹⁶ Ω m² in the ab plane and 31.7 along c, with a harmonic mean of 18.2."]}, "run_times": {"this_property": ["r²SCAN single point with band energies, 2 runs (9 atoms, 637 k-points): 22 s (bands at 80 k-points) and 26 s (bands at 176 k-points) on 4 vCPUs (AMD EPYC).", "r²SCAN single point with band energies (9 atoms, 637 k-points, bands at 320 k-points): 19 s on 16 vCPUs (AMD EPYC).", "BoltzTraP2, band interpolation and Boltzmann transport, 2 runs (9 atoms, 5 bands): 5 s (80 irreducible k-points) and 5 s (176 irreducible k-points) on 4 vCPUs (Intel Xeon).", "Together these used 8.9 vCPU-minutes."]}}